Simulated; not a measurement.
{"formula": "Y2O3", "space_group": "P2_1/m", "property": "refractive index and optical absorption", "method": {"name": "r²SCAN by independent particles, moved to HSE06's gap, without excitons, local fields, phonons or spin–orbit coupling", "program": "dft", "known_error": "In our tests on 54 crystals with direct gaps over 1.2 eV, it missed the refractive index measured below the gap by 3% on average, while Abbe numbers were about a quarter too high, and absorption near the edge was often only half the measured."}, "notes": ["The remaining notes are on the crystal's structure and ground state.", "The gap in r²SCAN is typically 20 to 30% too narrow, by our tests."], "caution": "The crystal's structure or ground state is in some doubt; see the notes after the results.", "values": {"refractive_index_at_long_wavelengths": 1.93, "electronic_permittivity": 3.74, "refractive_index_at_589_nm": 1.96, "refractive_index_at_589_nm_by_polarisation": {"at 3° from c": 1.94, "nearly perpendicular to the bc plane": 1.97, "along b": 1.98}, "birefringence_at_long_wavelengths": 0.038, "birefringence_at_589_nm": 0.041, "abbe_number": 45, "onset_of_direct_absorption_at_1_per_μm_eV": 5.78, "onset_above_band_gap_eV": 0.56, "onset_of_direct_absorption_at_10_per_μm_eV": 6.33, "direct_absorption_at_589_nm_per_μm": 0, "efficiency_of_an_ideal_solar_cell_0.5_μm_thick_by_direct_absorption_percent": 0.0}, "measured": ["Measured on Y2O3 (Ia-3): electronic permittivity 3.64.", "Measured on Y2O3 (Ia-3): refractive index 1.92 (average index).", "Measured on Y2O3 (Ia-3): refractive index 1.92 (at 589 nm).", "Measured on Y2O3 (Ia-3): refractive index 1.89 (polycrystal, at 1060 nm).", "Measured on Y2O3 (Ia-3): refractive index 1.92 (mean index).", "Measured on Y2O3 (bixbyite, Ia-3): refractive index 1.91 (at 589 nm)."], "structure": {"cell": {"a": 8.542, "b": 3.472, "c": 14.324, "beta": 98.76}, "sites": [["Y", "2e", 0.0051, 0.25, 0.1075], ["Y", "2e", 0.3169, 0.25, 0.492], ["Y", "2e", 0.3191, 0.25, 0.7845], ["Y", "2e", 0.3681, 0.25, 0.0634], ["Y", "2e", 0.6796, 0.25, 0.7192], ["Y", "2e", 0.9554, 0.25, 0.384], ["O", "2e", 0.1264, 0.25, 0.9644], ["O", "2e", 0.1805, 0.25, 0.3147], ["O", "2e", 0.2174, 0.25, 0.6306], ["O", "2e", 0.4678, 0.25, 0.9265], ["O", "2e", 0.4861, 0.25, 0.2286], ["O", "2e", 0.5627, 0.25, 0.571], ["O", "2e", 0.7981, 0.25, 0.8712], ["O", "2e", 0.8454, 0.25, 0.2166], ["O", "2e", 0.8796, 0.25, 0.5315]], "relaxed_in": "r²SCAN", "starting_structure": "a calculated one from the Alexandria database"}, "ground_state": {"method": "r²SCAN", "program": "dft", "energy_above_hull_meV_per_atom": 41, "magnetic_order": "none"}, "notes_on_the_results": {"notes": ["Every transition is moved up by 1.03 eV, which makes the least direct gap 5.22 eV, as in HSE06. That is also its band gap.", "The transition across r²SCAN's least direct gap, at Γ, is forbidden or nearly so: its Kane energy 2|p|²/m is under 0.01 eV. The first transition at that point whose mean Kane energy is 1 eV or more lies 0.73 eV higher.", "Direct absorption that is under 1 per μm, but can still matter in a thick piece, begins at the least direct gap of 5.22 eV.", "Some polarisation reaches 1 per μm at 5.68 eV, and at 5.85 eV all of them do, a spread of 0.17 eV. The first polarisation lies at 27° from a and the last at 14° from c, 86° apart.", "Up to 12 eV, the mean ε₂, smoothed by 0.1 eV, has a peak of 6.3 at 11.4 eV.", "The onsets share the error of HSE06's gap. In our tests on crystals other than halides to which it gave 4 to 6 eV, HSE06 missed 14 measured band gaps by 0.4 eV on average, nearly always too narrow, and 28 edges of absorption by as much, either way.", "The remaining notes are on the crystal's structure and ground state.", "The crystal lies 41 meV per atom above another structure of this formula, a measured one (COD 1513300) in space group Ia-3."]}, "run_times": {"this_property": ["HSE06 single point with band energies (30 atoms, 18 k-points, bands at 6 k-points): 31 s on 16 vCPUs (AMD EPYC).", "r²SCAN single point with independent-particle optics (30 atoms, 42 k-points, 270 bands, k·p interpolation between the k-points): 56 s on 16 vCPUs (AMD EPYC).", "r²SCAN single point with independent-particle optics (30 atoms, 42 k-points, 1 k-point for the optics, 112 empty bands): 20 s on 16 vCPUs (AMD EPYC).", "Together these used 29 vCPU-minutes."]}}